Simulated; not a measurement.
{"formula": "Y5Au2Te2", "space_group": "Cmce", "property": "plasma frequency and Fermi velocity", "method": {"name": "r²SCAN+rVV10", "program": "The DFT code and BoltzTraP2 26.3.1", "known_error": "In our tests on 28 metals, its plasma frequencies missed the measured ones by 13% in the median and were mostly too high, most of all in the magnets Fe and FeSn, at 1.7 and 2.6 times the measured."}, "notes": ["BoltzTraP2 interpolated the bands from 1385 irreducible k-points. The sums over the Fermi surface are at 300 K, without spin–orbit coupling. The plasma frequency is Drude's, unscreened. All electrons are taken to have one mean free path λ, which isn't calculated. Correlations that make electrons heavier are left out.", "These are the figures of the magnetic order that is given, and can change much with that order."], "caution": "The crystal's structure or ground state is in some doubt; see the notes after the results.", "structure": {"cell": {"a": 15.379, "b": 7.957, "c": 7.898}, "sites": [["Y", "4a", 0, 0, 0], ["Y", "16g", 0.1232, 0.1621, 0.3403], ["Au", "8f", 0, 0.1355, 0.6336], ["Te", "8d", 0.206, 0, 0]], "relaxed_in": "r²SCAN+rVV10", "starting_structure": "a calculated one from the Alexandria database"}, "values": {"plasma_frequency_eV": 1.33, "rms_fermi_velocity_1e5_m_per_s": 1.66, "resistivity_times_mean_free_path_1e-16_ohm_m2": 51.4, "lowest_plasma_frequency_eV": 0.97, "highest_plasma_frequency_eV": 1.56, "resistivity_times_mean_free_path_along_best_axis_1e-16_ohm_m2": 38.3, "resistivity_times_mean_free_path_along_worst_axis_1e-16_ohm_m2": 90.3, "spin_polarisation_of_current_percent": -48}, "ground_state": {"method": "r²SCAN+rVV10", "program": "dft", "energy_above_hull_meV_per_atom": 0, "magnetic_order": "ferromagnetic", "kind_of_order_is_decided_in_this_method": false}, "notes_on_the_results": {"notes": ["The plasma frequency is 1.56 eV along c, 1.39 along b and 0.97 along a, with a root mean square of 1.33.", "The resistivity times λ is 38.3 × 10⁻¹⁶ Ω m² along c, 47.1 along b and 90.3 along a, with a harmonic mean of 51.4.", "The mean plasma frequency is 0.68 eV for the majority spin and 1.14 eV for the minority spin, which add in squares. In these sums the two spins have 0.22 and 0.43 states per eV and atom, with root-mean-square velocities of 1.46 and 1.76 × 10⁵ m/s. With one relaxation time, the current's spin polarisation is 48%, in favour of the minority spin.", "The remaining notes are on the crystal's structure and ground state.", "The magnetic order is undecided, since the lowest states are too close to rank with confidence. DFT often gives a metal weak moments that the real one lacks, so this one's may not be real."]}, "run_times": {"this_property": ["r²SCAN+rVV10 single point with band energies, 11 runs (18 atoms, 200 k-points, spin-polarised): from 57 s (bands at 83 k-points) to 4.5 min (bands at 320 k-points) on 16 vCPUs, summing to 35 min.", "BoltzTraP2, band interpolation and Boltzmann transport, 5 runs (18 atoms, 19 bands): from 3 s (36 irreducible k-points) to 13 s (1,385 irreducible k-points) on 4 vCPUs (Intel Xeon), summing to 28 s.", "Together these used 9.3 vCPU-hours."]}}